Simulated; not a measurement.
{"formula": "BaSr2Ca5", "space_group": "Pbam", "property": "relaxed structure and formation energy", "method": {"name": "r²SCAN", "program": "dft", "known_error": "On alloys and other crystals with few anions or none in our tests, it missed measured formation enthalpies by 0.05 eV per atom and volumes by 1.5% on average. Its competing phases and elements may have used any of our builds. Put on one zero, their energies agreed within 0.13 meV per atom in nine of ten, but about one magnetic run in fifty ended in another state."}, "notes": ["DFT took every step of the relaxation. No distortion of lower symmetry was looked for, except any that an order of spins or orbitals brings, so the crystal may be unstable against one.", "The hull is built from a list of measured and predicted phases of these elements, in the same method. Most of those were relaxed by a learned potential and then loosely by DFT, which in a few left the potential's cell as it was.", "The states at the Fermi level are averaged over about 0.1 eV.", "A label such as Sr1 counts that element's sites, in the structure's order.", "The formation energy is relative to bcc Ba, fcc Sr (ferromagnetic in r²SCAN, unlike the real metal; the moments lower that metal by about 8 meV per Sr atom) and fcc Ca.", "Our list of phases has no other structure of this formula, so none was compared."], "caution": "Some of these results are doubtful; see the notes after them.", "values": {"formation_energy_eV_per_atom": 0.015, "energy_above_hull_meV_per_atom": 21, "cohesive_energy_eV_per_atom": 1.99, "band_gap_eV": 0.0, "states_at_fermi_level_per_eV_per_atom": 0.6, "unenhanced_sommerfeld_coefficient_mJ_per_K2_per_mol_of_atoms": 1.42, "density_g_per_cm3": 2.17, "volume_Å3_per_atom": 49.1, "magnetic_order": "ferromagnetic", "kind_of_order_is_decided_in_this_method": true, "net_moment_μB_per_formula_unit": 0.08, "dimensions_of_bonding": 3, "is_polar": false, "nearest_neighbours_Å": {"Ca–Ca": 3.96, "Sr–Ca": 3.98, "Ba–Ca": 4.02}, "neighbours": {"Ba": "9 Ca at 4.02 to 4.42 Å and 2 Sr at 4.07 Å", "Sr1": "6 Ca (2 at 4.06, 2 at 4.12 and 2 at 4.30 Å), 2 Ba at 4.07 Å and 3 Sr (2 at 4.10 and 1 at 4.15 Å)", "Sr2": "9 Ca at 3.98 to 4.37 Å and 2 Sr at 4.10 Å", "Ca1": "5 Ca (3 at 3.98 and 2 at 4.12 Å), 4 Sr (2 at 4.02 and 2 at 4.30 Å) and 2 Ba at 4.07 Å", "Ca2": "6 Ca (2 at 3.96, 2 at 3.97 and 2 at 4.12 Å), 2 Sr at 4.12 Å and 3 Ba (1 at 4.19, 1 at 4.26 and 1 at 4.42 Å)", "Ca3": "6 Ca (2 at 3.98 and 4 at 4.01 Å) and 5 Sr at 4.02 to 4.37 Å", "Ca4": "7 Ca at 3.96 to 4.30 Å, 2 Sr at 3.98 Å and 2 Ba at 4.02 and 4.03 Å"}, "lowest_mixture_of_other_formulas": [{"formula": "Ca", "share_of_atoms": 0.51}, {"formula": "Sr2Ca", "space_group": "P-3m1", "share_of_atoms": 0.346, "formation_energy_eV_per_atom": -0.01, "structure_is_from": "our own calculations"}, {"formula": "Ba13Sr2", "space_group": "P-1", "share_of_atoms": 0.144, "formation_energy_eV_per_atom": -0.022, "structure_is_from": "Alexandria"}], "energy_above_that_mixture_meV_per_atom": 21}, "structure": {"cell": {"a": 8.607, "b": 19.048, "c": 9.584}, "sites": [["Ba", "4g", 0.2435, 0.3908, 0], ["Sr", "4e", 0, 0, 0.2835], ["Sr", "4h", 0.2466, 0.3541, 0.5], ["Ca", "4f", 0, 0.5, 0.2925], ["Ca", "4g", 0.2435, 0.6142, 0], ["Ca", "4h", 0.2455, 0.6428, 0.5], ["Ca", "8i", 0.0007, 0.2481, 0.2185]], "relaxed_in": "r²SCAN", "before_relaxation": {"source": "a calculated one from the Alexandria database", "space_group": "Pbam", "cell": {"a": 9.054, "b": 18.048, "c": 9.2}, "sites": [["Ba", "4g", 0.2417, 0.372, 0], ["Sr", "4e", 0, 0, 0.254], ["Sr", "4h", 0.2404, 0.3709, 0.5], ["Ca", "4f", 0, 0.5, 0.2546], ["Ca", "4g", 0.2412, 0.6284, 0], ["Ca", "4h", 0.2398, 0.6291, 0.5], ["Ca", "8i", 0.0004, 0.2465, 0.253]]}}, "notes_on_the_results": {"notes": ["Started from a learned potential's guess instead, DFT ends with 32 of the 32 atoms over 0.15 Å from the places that are given, by up to 0.37 Å for Ca, in a cell that is strained by up to 18%, and with other spins. That is 462 meV higher for all 32 atoms together, or 14 meV per atom.", "DFT often gives a metal weak moments that the real one lacks, so this one's may not be real."]}, "run_times": {"relaxation_and_ground_state": ["The learned potential PET-MAD, first guess at the structure, which DFT may not use (32 atoms): 18 s on 4 vCPUs (AMD EPYC).", "r²SCAN single point, 19 runs: from 29 s (32 atoms, 45 k-points, light settings) to 10 min (32 atoms, 24 k-points, spin-polarised, light settings) on 16 vCPUs (Intel Xeon), summing to 60 min.", "r²SCAN relaxation, 12 runs: from 38 s (32 atoms, 36 k-points, 2 steps) to 23 min (32 atoms, 18 k-points, spin-polarised, 9 steps) on 16 vCPUs (Intel Xeon), summing to 75 min.", "r²SCAN single point with band energies (32 atoms, 64 k-points, bands at 58 k-points, spin-polarised): 6.7 min on 16 vCPUs (Intel Xeon).", "Together these used 38 vCPU-hours."]}}